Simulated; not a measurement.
{"formula": "LaTi4N6", "space_group": "Cmcm", "property": "band gap", "method": {"name": "HSE06, without phonons or spin–orbit coupling", "program": "dft", "known_error": "In our tests HSE06 closed several narrow gaps, of up to 0.3 eV, and an optical one of 0.75 eV. A zero can also be false where the real crystal has a lower symmetry."}, "notes": ["The calculation keeps the crystal's symmetry, so it could miss a gap that needs orbitals or charges to order, or atoms to pair."], "values": {"band_gap_eV": 0.0}, "structure": {"cell": {"a": 3.066, "b": 10.045, "c": 15.678}, "sites": [["La", "4c", 0, 0.1533, 0.25], ["Ti", "8f", 0, 0.1046, 0.6305], ["Ti", "8f", 0, 0.3702, 0.5468], ["N", "4a", 0, 0, 0], ["N", "4c", 0, 0.846, 0.25], ["N", "8f", 0, 0.2679, 0.0833], ["N", "8f", 0, 0.4676, 0.6493]], "relaxed_in": "r²SCAN", "starting_structure": "a calculated one from the Alexandria database"}, "ground_state": {"method": "r²SCAN", "program": "dft", "energy_above_hull_meV_per_atom": 7, "band_gap_eV": 0.0, "magnetic_order": "none"}, "run_times": {"this_property": ["HSE06 single point with band energies (22 atoms, 96 k-points, bands at 4 k-points): 9.1 min on 16 vCPUs (Intel Xeon).", "HSE06 single point (22 atoms, 96 k-points): 4.1 min on 16 vCPUs (AMD EPYC).", "Together these used 3.5 vCPU-hours."]}}